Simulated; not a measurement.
{"material": "Pca2₁ HfO₂(210) on P4/mmm TiAl(101)", "what": "A dielectric film's permittivity, and the inverse capacitance of its ideal interface, calculated in r²SCAN+rVV10", "check_against_measurements": "The interface capacitance from this method failed its check against measurements, so it is only an ideal, abrupt interface's and shouldn't be taken for a real device's. On six measured capacitors it did worse than guessing, being about 60 m²/F too low for two of amorphous Al₂O₃, for which sapphire stood in, and from 7 too low to 9 too high for the others. The permittivities were far better than guessing, but also missed the bars that were set beforehand: the static one through a few crystals with soft modes, and the electronic one narrowly.", "cell": {"method": "Both lattices are from r²SCAN+rVV10 in VASP, and the electrode is strained to fit the film. This is the pair's smallest fit, whose faces needn't be those that would grow. The learned potential PET-MAD, with D3's dispersion, relaxed 32 placings and chose the endings and how the two lie. r²SCAN+rVV10 in our DFT code then relaxed the stack to 0.01 eV/Å, within any symmetry that it nearly had, and with the electrode's last 3 Å held where that potential left it. The DFT runs have no spin. It wasn't searched for unstable modes, and nothing tests whether the two would react.", "film": {"bulk_lattice_lengths_A": [5.223, 5.015, 5.037], "atoms": 120, "thickness_between_outer_atoms_A": 22.8, "plane_at_the_interface_before_relaxing": "2 O and 2 Hf"}, "electrode": {"bulk_lattice_lengths_A": [2.806, 2.806, 4.061], "atoms": 40, "thickness_between_outer_atoms_A": 9.8, "plane_at_the_interface_before_relaxing": "4 Ti and 4 Al", "strain_in_the_plane": "+2.0% and +0.7%"}, "shortest_distance_across": "2.09 Å, from the electrode's Ti to the film's O"}, "definitions": "The permittivity is along the film's normal. For a film of thickness t, 1/C per area is t/(ε ε₀) plus this one interface's inverse capacitance, and a capacitor's other interface adds its own. t counts from where the film would begin if all its atoms had the density of its middle, and each Å by which that plane is moved into the film adds 11.29/ε m²/F. A negative value only means that the film acts thinner than t. The added oxide thickness is the same quantity in Å of SiO₂. The electrode's imperfect screening is included. A small part of that, the Fermi level's rise within its bands, was worked out from its levels outside the program. Here t counts from 1.08 Å above the electrode's highest atom. Our DFT code's own output counts t from the input's dielectric_boundary, midway between the two sides, and lacks that small part, so it prints another value.", "with_relaxed_ions": {"method": "r²SCAN+rVV10, on 5×3 k-points with 0.15 eV of Gaussian smearing. A charged sheet over the film draws in 3×10¹² electrons per cm², and the values come from a straight line through the potential's change in the film. The ions relax in its field, at 0 K, with the film free along its normal and in shear but clamped in its plane. Constant forces cancel those that the first relaxation left.", "program": "Our DFT code (PAW, 500 eV)", "known_error": "The permittivity was a median of 4% from measurements at room temperature, on 39 crystals, but four of the five measured above 30 came out 18 to 110% too high. The inverse capacitance failed its check, and in trials on about 40 stacks a thicker film, a tighter relaxation or an electrode's finer k-mesh moved it by up to 0.8 m²/F, but for one that then fell into another structure.", "errors_from_the_lines_bend_and_any_leak_alone": {"permittivity": 0.02, "inverse_capacitance_m2_per_F": 0.007}, "static_permittivity": 19.6, "inverse_interface_capacitance_m2_per_F": -0.1, "added_oxide_thickness_A": 0.0}, "with_frozen_ions": {"method": "r²SCAN+rVV10, on 5×3 k-points with 0.15 eV of Gaussian smearing. A charged sheet over the film draws in 3×10¹² electrons per cm², and the values come from a straight line through the potential's change in the film. The ions are frozen.", "program": "Our DFT code (PAW, 500 eV)", "known_error": "The permittivity was 5% too high on average, against 36 measured crystals. This inverse capacitance wasn't compared with measurements. A k-mesh twice as fine moved it by up to 0.3 m²/F on ten electrodes. VASP repeated it within 0.5 on five of the six stacks that had a value in both codes.", "errors_from_the_lines_bend_and_any_leak_alone": {"permittivity": 0.002, "inverse_capacitance_m2_per_F": 0.02}, "electronic_permittivity": 4.7, "inverse_interface_capacitance_m2_per_F": -0.6, "added_oxide_thickness_A": -0.2}, "bulk_crystal": {"method": "The dielectric response of the film's bulk crystal in r²SCAN+rVV10, along the film's normal, at 0 K and in a fixed cell", "program": "our DFT code", "known_error": "Against measurements, the electronic value was 5% too high on average (41 crystals). The static one was a median of 5% off (43), but up to 60% too high where a mode is soft, and over three times too high in rutile.", "pressure_at_this_lattice_GPa": 0.8, "static_permittivity": 19.4, "electronic_permittivity": 4.71}, "structure": {"about": "As relaxed above. The first 120 atoms are the film's.", "cell_in_the_plane_A": [[5.037, 0.0], [0.0, 11.308]], "symbols": "O Hf Hf O O O O O O Hf Hf O O Hf Hf O O O O O O Hf Hf O O Hf Hf O O O O O O Hf Hf O O Hf Hf O O O O O O Hf Hf O O Hf Hf O O O O O O Hf Hf O O Hf Hf O O O O O O Hf Hf O O Hf Hf O O O O O O Hf Hf O O Hf Hf O O O O O O Hf Hf O O Hf Hf O O O O O O Hf Hf O O Hf Hf O O O O O O Hf Hf O Ti Al Ti Al Ti Al Ti Al Ti Al Ti Al Ti Al Ti Al Ti Al Ti Al Ti Al Ti Al Ti Al Ti Al Ti Al Ti Al Ti Al Ti Al Ti Al Ti Al", "positions_A": "0.85 8.65 39.80; 2.00 7.31 38.97; 0.08 1.60 39.15; 1.10 3.13 39.81; 1.30 0.01 39.03; 3.87 11.20 38.87; 0.86 5.70 38.83; 3.36 5.66 38.74; 3.37 2.35 38.43; 2.19 4.05 38.40; 0.07 9.72 38.30; 3.40 8.46 38.09; 0.85 1.86 37.33; 2.57 0.52 37.44; 4.77 5.96 37.14; 0.93 7.82 37.28; 1.08 4.36 36.70; 3.62 4.29 36.49; 1.28 10.34 36.60; 3.81 10.30 36.41; 3.12 6.73 36.10; 2.55 8.67 36.08; 4.92 2.81 35.75; 3.20 1.63 35.79; 0.57 6.16 35.08; 2.38 5.06 35.00; -0.02 10.52 34.73; 0.66 1.11 34.72; 1.22 8.81 34.46; 3.75 8.74 34.26; 1.17 3.52 34.21; 3.69 3.43 34.04; 3.18 11.13 33.80; 2.46 1.72 33.80; -0.05 7.22 33.49; 3.14 6.14 33.47; 0.65 10.57 32.71; 2.47 9.46 32.69; -0.06 3.64 32.39; 0.64 5.55 32.39; 1.20 1.94 32.10; 3.72 1.86 31.94; 1.20 7.96 31.92; 3.72 7.88 31.76; 3.15 4.28 31.47; 2.46 6.19 31.45; -0.05 0.37 31.16; 3.16 10.56 31.15; 0.63 3.71 30.38; 2.47 2.60 30.38; -0.06 8.09 30.08; 0.64 10.00 30.05; 1.20 6.40 29.78; 3.72 6.32 29.62; 1.20 1.10 29.59; 3.72 1.02 29.44; 3.16 8.72 29.16; 2.47 10.63 29.13; -0.06 4.81 28.83; 3.15 3.71 28.82; 0.64 8.15 28.07; 2.46 7.04 28.05; -0.05 1.23 27.76; 0.64 3.14 27.73; 1.21 10.84 27.46; 3.72 10.76 27.30; 1.20 5.54 27.27; 3.72 5.46 27.10; 3.16 1.86 26.83; 2.46 3.77 26.81; -0.05 9.26 26.51; 3.16 8.15 26.50; 0.65 1.30 25.75; 2.47 0.18 25.73; -0.06 5.67 25.43; 0.65 7.58 25.42; 1.20 3.99 25.14; 3.71 3.90 24.95; 1.20 9.99 24.96; 3.72 9.90 24.78; 3.17 6.31 24.48; 2.46 8.21 24.49; -0.06 2.40 24.20; 3.17 1.28 24.18; 0.65 5.75 23.42; 2.46 4.64 23.38; -0.05 10.12 23.11; 0.66 0.71 23.12; 1.20 8.44 22.83; 3.72 8.33 22.63; 1.20 3.12 22.66; 3.71 3.04 22.42; 3.21 10.76 22.15; 2.46 1.34 22.18; 4.96 6.80 21.86; 3.18 5.67 21.79; 0.71 10.23 21.11; 2.44 9.05 21.11; -0.02 3.24 20.80; 0.72 5.11 20.83; 1.21 1.62 20.55; 3.71 1.52 20.29; 1.18 7.57 20.37; 3.69 7.46 20.10; 3.40 4.03 19.51; 2.35 5.86 19.73; -0.08 -0.01 19.55; 3.30 9.99 19.51; 0.79 3.33 18.77; 2.49 2.17 18.69; 4.80 7.75 18.40; 0.71 9.52 18.50; 0.87 6.05 18.32; 3.42 6.18 17.83; 1.27 0.63 18.23; 3.73 0.61 17.78; 3.45 8.62 16.98; 2.39 10.29 17.67; 4.62 4.52 17.67; 3.24 3.02 16.96; 2.28 9.61 6.12; 4.82 11.02 6.00; 3.89 9.61 8.38; 1.38 11.03 8.35; 0.46 9.61 10.63; 2.97 11.03 10.66; 2.00 9.59 12.90; 4.59 11.06 12.97; 3.66 9.59 15.14; 1.16 11.03 15.13; 2.28 1.13 6.12; 4.82 2.54 6.00; 3.89 1.13 8.38; 1.38 2.55 8.35; 0.45 1.13 10.69; 2.97 2.55 10.66; 2.14 1.14 12.99; 4.56 2.52 12.95; 3.72 1.14 15.76; 1.05 2.55 15.12; 2.28 3.96 6.12; 4.82 5.37 6.00; 3.89 3.96 8.38; 1.38 5.38 8.35; 0.48 3.97 10.61; 2.97 5.38 10.66; 1.96 3.96 12.92; 4.57 5.41 12.95; 3.64 3.94 15.10; 1.05 5.37 15.17; 2.28 6.79 6.12; 4.82 8.20 6.00; 3.89 6.79 8.38; 1.38 8.20 8.35; 0.45 6.79 10.70; 2.97 8.19 10.66; 2.12 6.77 13.00; 4.57 8.17 12.97; 3.57 6.82 15.68; 1.03 8.15 15.15"}, "run_times": ["structure search with the learned potential PET-MAD and D3 (160 atoms): 390 s on 16 vCPUs (AMD EPYC).", "r²SCAN+rVV10 relaxation of the stack in our DFT code (160 atoms): 1,353 s on 32 vCPUs (AMD EPYC).", "r²SCAN+rVV10 gating of the stack with frozen ions in our DFT code (160 atoms): 824 s on 32 vCPUs (AMD EPYC).", "r²SCAN+rVV10 gating of the stack with relaxed ions in our DFT code (160 atoms): 4,093 s on 60 vCPUs (Intel Xeon).", "r²SCAN+rVV10 dielectric response of the bulk crystal in our DFT code (12 atoms): 57 s on 16 vCPUs (AMD EPYC)."]}